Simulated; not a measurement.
{"formula": "ErCuIn", "space_group": "P-62m", "property": "surface energy and work function", "of": {"face": "(1 0 -1 0)", "termination": "half a plane of ErCuIn, with In at 1.65 Å beneath it as cut"}, "method": {"name": "r²SCAN on a slab", "program": "our DFT code", "known_error": "In our r²SCAN tests, work functions were 0.2 eV too low on average and up to 0.7 (37 faces of 16 crystals), and five elements' mean surface energies within 21% of measurement; compounds' are untested."}, "notes": ["The surface stress is rough: in our test on one face of a metal, it went from 0.8 to 1.9 N/m with the mesh and the thickness.", "The cut leaves half of one plane on each side, and a face that ends in a whole plane can have very different values.", "The cut breaks 14.1 Er–Cu (2.95 to 3.04 Å), 14.1 Er–In (3.28 Å), 10.6 Cu–In (2.70 to 2.80 Å) and 7.0 In–In (3.30 Å) bonds per nm², for the two new faces together.", "The slab is bare and stoichiometric. A learned potential (PET-OMat) chose its cut and starting positions, from which r²SCAN relaxed it. A reconstruction may have been missed, and no other thickness was tried.", "The remaining notes are on the crystal's structure and ground state.", "Er is calculated as trivalent, with its 4f electrons held in the core, so their moment and levels are left out. Its PAW file is pslibrary's, regenerated with an added f projector that was set by agreement with VASP."], "values": {"surface_energy_J_per_m2": 1.45, "work_function_eV": 3.99, "tensile_surface_stress_averaged_over_directions_N_per_m": 0.8, "outer_atoms_move_out_from_slab_middle_A": {"Cu": -0.22, "Er": -0.28, "In": 0.14}}, "structure": {"cell": {"a": 7.424, "c": 3.825}, "sites": [["Er", "3f", 0.4094, 0, 0], ["Cu", "1a", 0, 0, 0], ["Cu", "2d", "1/3", "2/3", 0.5], ["In", "3g", 0.7431, 0, 0.5]], "relaxed_in": "r²SCAN", "starting_structure": "a calculated one from the Materials Project", "slab": {"atoms": 36, "thickness_A": 12.9, "surface_cell": {"a": 3.82, "b": 14.85, "gamma": 90.0}}}, "ground_state": {"method": "r²SCAN", "program": "our DFT code", "energy_above_hull_meV_per_atom": 0, "magnetic_order_without_4f_moments": "none"}, "notes_on_the_results": {"notes": ["Another cut of this face gives 1.44 J/m², as the mean of its two sides."]}, "run_times": {"this_property": ["The learned potential PET-OMat, first guess at the structure, which DFT may not use (9 atoms): 7 s on 4 vCPUs (AMD EPYC).", "The learned potential PET-OMat, screening and relaxations of candidate slabs, 3 runs (at most 112 atoms): from 26 s (1 face) to 3.5 min (10 faces) on 16 vCPUs, summing to 4.5 min.", "Our DFT code, r²SCAN relaxation in a fixed cell, 4 runs (cell with vacuum): from 18 s (27 atoms, 25 k-points, 4 steps) to 2.5 min (36 atoms, 25 k-points, 5 steps) on 16 vCPUs, summing to 5.4 min.", "Our DFT code, r²SCAN single point, 5 runs: from 23 s (27 atoms, 64 k-points, cell with vacuum) to 1.9 min (36 atoms, 49 k-points, cell with vacuum) on 16 vCPUs, summing to 6.2 min.", "Our DFT code, r²SCAN single point, 3 runs (9 atoms): from 68 s (1,088 k-points) to 4.4 min (1,320 k-points) on 4 vCPUs (Intel Xeon), summing to 9.7 min.", "Together these used 4.9 vCPU-hours.", "These runs were for 4 cuts of its faces together."]}}